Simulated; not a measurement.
{"fragment": "CCH2CHCC", "formula": "C5H3", "face": "Ir(100)", "about": "Part of a network of reactions for the thermal atomic layer deposition of Ir on itself. The slab was cut from the crystal at rev-vdW-DF2's lattice (a = 3.859 Å), and is 7.7 Å thick, with its lowest 60% of atoms held. In rev-vdW-DF2 its surface energy is 22% above that of the lowest face that was tried, (111). In rev-vdW-DF2's tests of this slab with Cl, CO and an adatom, a finer k-mesh than the energies' moved an energy of adsorption by up to 0.009 eV (0.5%), a wider cell (where the site was the same) by 0.02 eV (0.9%), and more held layers by 0.06 eV (3.3%), where the percentages are of those energies' mean size. This face is as it was cut. A real clean Ir(100) takes on a denser, nearly hexagonal top layer, which many adsorbates undo, and which wasn't calculated.", "method": "Plane-wave PAW DFT. rev-vdW-DF2 made the structures and vibrations, from starts that learned potentials proposed, and r²SCAN+rVV10, optB88-vdW and RPBE are single points on those structures. optB88-vdW is close kin to rev-vdW-DF2, so their agreement shows little, and RPBE has no dispersion, so it binds large fragments too weakly. A star marks what is adsorbed. Each fragment is alone in its cell on a clean face, where a film that grows is crowded and rough. Energies are electronic, with no zero-point energy unless they say so. The slab is Ir80, with its lowest 48 atoms held, in a cell of 1.19 nm² by 25 Å, with a dipole correction. Its k-mesh is 2×2 shifted for structures and 3×3 shifted for energies, which are extrapolated from a Gaussian smearing of 0.2 eV. Each energy had a search for lower electronic states. rev-vdW-DF2's also tested for a magnet, and the other methods have spin only where it found one. Free molecules and solids were relaxed in rev-vdW-DF2 too, in cells and meshes of their own, and each method has one cutoff for them and the slab. Atoms count as bonded within 1.22 times the sum of their covalent radii plus 0.1 Å, and hollows of different stacking aren't told apart. Wavenumbers are with the slab held still, so by the reduced mass the stretch of a bond to one of its atoms is too low, by up to about half where that atom is much the lighter.", "search": "The learned potential PET-MAD relaxed 112 starts, which were made by docking it at random sites. It then tried 96 changes to the lowest. Another learned potential relaxed 144 more starts. DFT relaxed 4 of the proposed structures.", "known_errors": ["Against 9 binding energies of H, O and small molecules on Ru, Rh and Ir, derived from measurements, the mean absolute error was 0.33 eV (29% of the mean size) in rev-vdW-DF2, 0.49 (43%) in r²SCAN+rVV10, 0.33 (29%) in optB88-vdW and 0.29 (25%) in RPBE. In rev-vdW-DF2, all of them were too strong. RPBE's error is mostly that of NH₃ and two alkanes, which it binds too weakly or not at all. In rev-vdW-DF2, 7 differences between them of over 0.2 eV (0.61 on average) were 25% off, and 100% had the right sign. So rev-vdW-DF2 missed our pass mark (0.2 eV and 25%, with differences under 50% off and 85% right in sign). Trends between faces are barely tested. No measured case had a halogen, a precursor or a large ligand, or was on Mo or a compound.", "A random 75 early fragments were searched again, about three times as hard and from another seed. In rev-vdW-DF2 that found a state over 0.1 eV lower (3% of a mean formation energy) in 6 of them, by at most 0.8 eV. The larger ones among them had had about 50 to 65 starts on PET-MAD, where later ones have 112."], "first_starts_that_became_something_else_on_PET-MAD": {"CCH2CCC* + H*": 2, "CHCCHCC* + H*": 2, "[C][C]1[C]2[CH2][CH]12*": 2, "cyclo[CCH(CC)CH2]*": 2, "others": 3}, "formation_energy_eV": {"reaction": "5 CH4(g) → CCH2CHCC* + 8.5 H2(g)", "rev-vdW-DF2": 4.4, "r²SCAN+rVV10": 4.8, "optB88-vdW": 4.54, "RPBE": 6.12, "range": "1.72 eV, 35% of their mean size (0.40 eV without RPBE)", "signs": "agree"}, "in_rev-vdW-DF2": {"bonded": "C to 2 Ir (×3); C to 1 Ir", "bonds_to_the_slab_Å": {"C1–Ir(s)": [1.96, 1.97], "C2–Ir(s)": [2.04, 2.18], "C3–Ir(s)": [2.23], "C8–Ir(s)": [1.92, 1.94]}, "own_bonds_Å": {"C1–C2": 1.42, "C2–C3": 1.42, "C3–H4": 1.1, "C3–C5": 1.53, "C5–H6": 1.1, "C5–H7": 1.1, "C5–C8": 1.49}, "bader_charge_e": -0.64, "bader_charges_e": {"C1": -0.29, "C2": -0.24, "C3": -0.05, "H4": 0.07, "C5": 0.07, "H6": 0.05, "H7": 0.04, "C8": -0.3}, "work_function_eV": {"clean": 5.81, "with_it": 5.13}, "d_band_centre_of_the_bonded_atoms_when_clean_eV": -2.02, "largest_move_of_a_slab_atom_Å": 0.21, "wavenumbers_cm-1": "187 199 310 359 414 443 475 506 516 589 657 834 884 946 1067 1114 1148 1197 1256 1384 1403 2917 2973 3034", "poses_and_their_eV_above_it_on_the_structures_mesh": [["C to 2 Ir (×3); C to 1 Ir", 0.0], ["C to 2 Ir (×2); C to 1 Ir; C to 4 Ir", 0.16]], "structure_Å": "C1 0.00 0.00 1.21; C2 -0.10 -1.37 1.53; C3 0.78 -2.21 2.27; H4 1.49 -1.73 2.96; C5 0.30 -3.61 2.67; H6 1.10 -4.12 3.23; H7 -0.59 -3.54 3.31; C8 0.04 -4.34 1.40; Ir(s) -1.38 0.84 0.09; Ir(s) 1.41 0.81 0.10; Ir(s) -1.43 -1.92 0.08; Ir(s) 1.50 -1.98 0.17; Ir(s) -1.36 -4.67 0.13; Ir(s) 1.41 -4.69 0.06"}, "run_times": ["a search for a fragment's poses with the learned potential PET-MAD (88 atoms): 712 s on 16 vCPUs (AMD EPYC).", "relaxations with a learned potential, and not DFT (88 atoms): 17 s on one shared H100.", "rev-vdW-DF2 relaxation of a slab, 5 runs (80 to 88 atoms): 58 to 609 s each on 16 vCPUs (AMD EPYC, Intel Xeon).", "rev-vdW-DF2 single point on a slab, with a search for lower electronic states, 3 runs (80 to 88 atoms): 29 to 641 s each on 16 vCPUs (AMD EPYC).", "r²SCAN+rVV10 single point on a slab, with a search for lower electronic states, 2 runs (80 to 88 atoms): 193 to 252 s each on 16 vCPUs (AMD EPYC).", "optB88-vdW single point on a slab, with a search for lower electronic states, 2 runs (80 to 88 atoms): 49 to 171 s each on 16 vCPUs (AMD EPYC, Intel Xeon).", "RPBE single point on a slab, with a search for lower electronic states, 2 runs (80 to 88 atoms): 56 to 85 s each on 16 vCPUs (AMD EPYC, Intel Xeon).", "rev-vdW-DF2 force constants of an adsorbate by finite differences in the DFT code, 2 runs (88 atoms): 562 to 1,663 s each on 16 vCPUs (AMD EPYC, Intel Xeon)."]}